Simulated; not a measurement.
{"formula": "ZnSiP2", "space_group": "I-42d", "property": "relaxed structure and ground state", "method": {"name": "rVV10", "program": "VASP 6.6.1", "in_general": "The crystal is relaxed with density functional theory in VASP, a plane-wave PAW code, using rVV10, a nonlocal van der Waals functional, with spin. DFT starts from a learned potential's guess (PET-MAD or PET-OMat) where that lies near the starting structure, and from the starting structure too where the guess goes far. A few collinear magnetic orders are tried wherever a moment survives, and the relaxation keeps the starting symmetry unless such an order lowers it. All this is at 0 K, for perfectly ordered crystals, without zero-point energy, spin–orbit coupling or a Hubbard U. VASP gives the energies, forces and stresses, and our own optimiser moves the atoms and the cell, with the stress corrected for the finite cutoff."}, "values": {"volume_Å3_per_atom": 19.54, "density_g_per_cm3": 3.3, "formation_energy_eV_per_atom": -0.335, "band_gap_eV": 1.4, "least_direct_gap_eV": 1.4, "magnetic_order": "none"}, "structure": {"cell": {"a": 5.437, "c": 10.576}, "sites": [["Zn", "4a", 0, 0, 0], ["Si", "4b", 0, 0, 0.5], ["P", "8d", 0.2675, 0.25, 0.125]], "relaxed_in": "rVV10", "starting_structure": "a calculated one from the Open Quantum Materials Database", "before_relaxation": {"space_group": "I-42d", "cell": {"a": 5.412, "c": 10.493}, "sites": [["Zn", "4a", 0, 0, 0], ["Si", "4b", 0, 0, 0.5], ["P", "8d", 0.2675, 0.25, 0.125]]}}, "notes_on_the_results": {"notes": ["Relaxed ZnSiP₂: space group I-42d, 8 atoms in the primitive cell, 19.54 Å³ per atom, 3.30 g/cm³", "Neighbours: Zn has 4 P at 2.39 Å [ZnP₄ tetrahedron]. Si has 4 P at 2.28 Å [SiP₄ tetrahedron]. P has 2 Si at 2.28 Å and 2 Zn at 2.39 Å. The shortest Zn–Zn distance is 3.79 Å, Zn–Si 3.79 Å and Si–Si 3.79 Å.", "Formation energy: −0.335 eV per atom, from hcp Zn (space group P6_3/mmc), Si (space group Fd-3m) and black P (space group Cmce; measured enthalpies start from red P or else from white P, which lies higher).", "Magnetism: no moments survive from a start with parallel spins.", "Band gap (rVV10): 1.40 eV, direct, at Γ."]}, "run_times": {"this_calculation": ["VASP, rVV10 single point, 2 runs (8 atoms): 24 s (32 k-points, spin-polarised, light settings) and 41 s (147 k-points) on 16 vCPUs (Intel Xeon).", "The learned potential PET-OMat, finite-difference Hessian to precondition DFT's relaxation (8 atoms): 11 s on 4 vCPUs (AMD EPYC).", "VASP, rVV10 relaxation (8 atoms, 32 k-points, 3 steps): 56 s on 16 vCPUs (Intel Xeon).", "VASP, rVV10 single point with band energies (8 atoms, 75 k-points, bands at 72 k-points): 44 s on 16 vCPUs (Intel Xeon).", "Together these used 45 vCPU-minutes."]}}